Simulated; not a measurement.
{"formula": "Pt7Sn3", "space_group": "C2/m", "property": "electric field gradients and quadrupole couplings", "method": {"name": "r²SCAN", "program": "dft", "known_error": "These runs use's own PAW data, which differ from the ground state's."}, "notes": ["The gradients are for atoms at rest. Vzz is the tensor's principal value of largest size. A site's number counts its element's sites in the structure's order.", "Spin–orbit coupling is left out, which can move the gradients at and beside Pt and Sn. In our tests it moved some heavy elements' by next to nothing, and Bi's in Bi₂Se₃ by over half."], "caution": "Some of these results are doubtful; see the notes after them.", "structure": {"cell": {"a": 15.632, "b": 3.942, "c": 5.58, "beta": 99.9}, "sites": [["Pt", "2a", 0, 0, 0], ["Pt", "4i", 0.2077, 0, 0.6487], ["Pt", "4i", 0.4055, 0, 0.207], ["Pt", "4i", 0.4037, 0, 0.7017], ["Sn", "2c", 0, 0, 0.5], ["Sn", "4i", 0.1879, 0, 0.1281]], "relaxed_in": "r²SCAN", "starting_structure": "a calculated one from the Alexandria database"}, "values": {"sites": {"Pt1": {"Vzz_1e21_V_per_m2": -13.7, "asymmetry": 0.44, "Vzz_axis": "along b"}, "Pt2": {"Vzz_1e21_V_per_m2": 10.9, "asymmetry": 0.2, "Vzz_axis": "at 57° to its shortest bond (to Sn)"}, "Pt3": {"Vzz_1e21_V_per_m2": -16.6, "asymmetry": 0.26, "Vzz_axis": "at 30° to its shortest bond (to Pt)"}, "Pt4": {"Vzz_1e21_V_per_m2": -17.4, "asymmetry": 0.21, "Vzz_axis": "at 85° to its shortest bond (to Sn)"}, "Sn1": {"Vzz_1e21_V_per_m2": 8.16, "asymmetry": 0.21}, "Sn2": {"Vzz_1e21_V_per_m2": 9.06, "asymmetry": 0.11}}}, "ground_state": {"method": "r²SCAN", "program": "dft", "energy_above_hull_meV_per_atom": 78, "magnetic_order": "none"}, "notes_on_the_results": {"notes": ["By Löwdin's projections in the DFT code, Pt1's d orbitals hold 9.07 electrons, and dxy + dx²−y² − (dxz + dyz)/2 − dz² is 0.00, with z along the axis of Vzz; Pt3's d orbitals hold 9.06 electrons, and dxy + dx²−y² − (dxz + dyz)/2 − dz² is +0.03, with z along the axis of Vzz; Pt4's d orbitals hold 9.11 electrons, and dxy + dx²−y² − (dxz + dyz)/2 − dz² is −0.03, with z along the axis of Vzz. These counts move charge from anions to cations, so they compare only between sites with like neighbours, and to about 0.03 electron. A positive imbalance makes Vzz more positive, but uneven p orbitals, which aren't counted, often outweigh it.", "The gradient at Pt1, Pt2, Pt3 and Pt4 is what is left of large parts that cancel.", "At Sn1 and Sn2, a coarser mesh of k-points may change the gradient by up to a quarter, or by 0.04 × 10²¹ V/m² where it is small.", "We haven't compared a gradient at Pt1, Pt2, Pt3 and Pt4 with measurement, so the known error doesn't cover it."]}, "run_times": {"this_property": ["r²SCAN single point with electric field gradients (10 atoms, 2,880 k-points): 3.1 min on 16 vCPUs (Intel Xeon).", "r²SCAN single point with electric field gradients on a coarser k-mesh as a check (10 atoms, 1,152 k-points): 18 s on 16 vCPUs (Intel Xeon).", "r²SCAN single point (10 atoms, 675 k-points): 36 s on 16 vCPUs (Intel Xeon).", "Together these used 63 vCPU-minutes."]}}